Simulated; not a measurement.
{"formula": "ZnMnIn4S8", "space_group": "Cm", "property": "dielectric response", "method": {"name": "r²SCAN+rVV10 finite displacements for the vibrations and the Born charges, by forces and Berry phases, and PBEsol+U (U = 3.9 eV on Mn) perturbation theory for the electronic permittivity, at 0 K, in its magnetic order and averaged over that order's domains", "program": "dft", "known_error": "In our tests on magnetic insulators, nearly all with a U, PBEsol's electronic permittivity on its own structures was typically 17% above the measured one (17 crystals, whose mean errors ran from 5 to 40%), and in CrN, where it stood in as it does here, both permittivities were about 35% above those of one measured film, but no tested crystal was made of layers or chains."}, "notes": ["The indices and the reflectance, at normal incidence, hold well below the gap and above the vibrations, and the polarisability is by Clausius and Mossotti's relation. A single permittivity is a mean over directions, and the single index and the reflectance follow from the mean electronic permittivity. The principal indices are listed lowest first, and the birefringence is their spread.", "Tensors have x along a and y in the plane of a and b, and a Born tensor is that of the atom at its site's listed position, with a row for each direction of the field. An element's sites are numbered in the structure's order.", "The listed frequencies are harmonic, at Γ and transverse, with each degenerate set given once. Stability away from Γ wasn't calculated.", "The static permittivity is for a cell that keeps its shape, so it leaves out any part from a piezoelectric strain.", "The remaining notes are on the crystal's structure and ground state.", "Without a U, the gap in r²SCAN+rVV10 of a compound with moments on an open d shell can be several times too narrow.", "r²SCAN+rVV10 can choose the wrong magnetic order, or give one to a crystal that really has none."], "caution": "Some of these results are doubtful; see the notes after them.", "structure": {"cell": {"a": 24.998, "b": 3.879, "c": 6.701, "beta": 95.28}, "sites": [["Zn", "2a", 0, 0, 0], ["Mn", "2a", 0.1474, 0, 0.3855], ["In", "2a", 0.3007, 0, 0.7715], ["In", "2a", 0.4986, 0, 0.5113], ["In", "2a", 0.6453, 0, 0.8917], ["In", "2a", 0.7997, 0, 0.2678], ["S", "2a", 0.0945, 0, 0.0434], ["S", "2a", 0.2037, 0, 0.7354], ["S", "2a", 0.344, 0, 0.4513], ["S", "2a", 0.4657, 0, 0.8435], ["S", "2a", 0.5982, 0, 0.5323], ["S", "2a", 0.7033, 0, 0.2445], ["S", "2a", 0.8449, 0, 0.9515], ["S", "2a", 0.9632, 0, 0.3121]], "relaxed_in": "r²SCAN+rVV10", "starting_structure": "a calculated one from the Materials Project"}, "values": {"static_permittivity": 11.0, "electronic_permittivity": 6.76, "ionic_permittivity": 4.2, "refractive_index": 2.6, "principal_refractive_indices": [2.581, 2.603, 2.613], "birefringence": 0.032, "reflectance_below_the_gap": 0.197, "electronic_polarisability_Å3_per_formula_unit": 50.8, "static_permittivity_tensor": [[8.96, 0, -0.25], [0, 12.1, 0], [-0.25, 0, 11.8]], "electronic_permittivity_tensor": [[6.67, 0, -0.03], [0, 6.78, 0], [-0.03, 0, 6.83]], "born_charges_e": [{"site": "Zn", "mean": 2.03, "tensor": [[2.03, 0, 0], [0, 2.02, 0], [-0.05, 0, 2.04]]}, {"site": "Mn", "mean": 2.25, "tensor": [[1.58, 0, -0.22], [0, 2.55, 0], [-0.2, 0, 2.63]]}, {"site": "In1", "mean": 2.67, "tensor": [[2.46, 0, -0.04], [0, 2.79, 0], [-0.11, 0, 2.77]]}, {"site": "In2", "mean": 2.86, "tensor": [[2.98, 0, 0], [0, 2.84, 0], [0.1, 0, 2.75]]}, {"site": "In3", "mean": 3.27, "tensor": [[2.14, 0, -0.01], [0, 3.9, 0], [-0.08, 0, 3.78]]}, {"site": "In4", "mean": 2.67, "tensor": [[2.42, 0, -0.02], [0, 2.79, 0], [0.05, 0, 2.79]]}, {"site": "S1", "mean": -2.08, "tensor": [[-2.02, 0, -0.01], [0, -2.24, 0], [0, 0, -1.98]]}, {"site": "S2", "mean": -1.92, "tensor": [[-2.14, 0, 0.14], [0, -1.94, 0], [0.16, 0, -1.67]]}, {"site": "S3", "mean": -1.9, "tensor": [[-1.02, 0, 0.07], [0, -2.37, 0], [0.12, 0, -2.3]]}, {"site": "S4", "mean": -2.02, "tensor": [[-1.63, 0, 0.13], [0, -2.15, 0], [0.08, 0, -2.27]]}, {"site": "S5", "mean": -2.12, "tensor": [[-2.4, 0, -0.03], [0, -1.86, 0], [-0.06, 0, -2.08]]}, {"site": "S6", "mean": -1.8, "tensor": [[-1.94, 0, -0.19], [0, -1.57, 0], [-0.2, 0, -1.87]]}, {"site": "S7", "mean": -1.84, "tensor": [[-0.9, 0, 0.18], [0, -2.29, 0], [0.13, 0, -2.33]]}, {"site": "S8", "mean": -2.08, "tensor": [[-1.56, 0, 0.01], [0, -2.45, 0], [0.05, 0, -2.24]]}], "infrared_active_frequencies_cm-1": [32, 32, 42, 43, 64, 67, 73, 77, 82, 87, 102, 114, 126, 148, 158, 162, 169, 186, 211, 217, 228, 231, 236, 240, 263, 269, 271, 273, 275, 283, 290, 296, 304, 315, 328, 329, 340, 356, 390], "permittivity_that_each_adds": [0.1, 0.11, 0.03, 0.01, 0.01, 0.0, 0.02, 0.08, 0.03, 0.02, 0.02, 0.0, 0.0, 0.15, 0.22, 0.09, 0.14, 0.07, 0.55, 0.63, 0.06, 0.09, 0.23, 0.15, 0.02, 0.03, 0.32, 0.29, 0.01, 0.19, 0.0, 0.16, 0.03, 0.01, 0.07, 0.23, 0.02, 0.01, 0.01], "other_optical_frequencies_cm-1": [], "highest_polar_longitudinal_frequency_cm-1": 392}, "ground_state": {"method": "r²SCAN+rVV10", "program": "dft", "energy_above_hull_meV_per_atom": 37, "magnetic_order": "antiferromagnetic"}, "notes_on_the_results": {"notes": ["Perturbation theory here doesn't take r²SCAN with spin, so the electronic permittivity is PBEsol+U's, on the same structure. HSE06 gave no electronic permittivity. The response to a field didn't converge with the k-points of our usual mesh, and no finer one was run. So PBEsol stood in for HSE06, with a U of 3.9 eV on Mn. In our tests PBEsol+U's value was 8 to 34% above HSE06's in seven magnets, and 81% in one with a narrow gap, so it doesn't compare well with another crystal's in HSE06.", "Light that passes straight through the layers has indices of 2.603 and 2.613, which differ by 0.010.", "For a field straight across the layers the static permittivity is 8.93. Of the 4.20 that the ions add to the mean permittivity, 0.63 comes from the vibration at 217 cm⁻¹ (kinetic energy 69% S and 22% In) and 0.55 from that at 211 cm⁻¹ (62% S and 36% Mn). The lowest vibration that adds 0.1 or more is at 32 cm⁻¹ (69% In and 23% S), and adds 0.11. The polar vibrations' mean frequency, weighted by what each adds and taken over inverse squares, is 133 cm⁻¹. That leaves out those under 32 cm⁻¹, which together add only 0.10.", "The lowest optical vibration's kinetic energy is 69% In and 23% S, and the highest one's 87% S and 12% In.", "With so narrow a gap the electronic permittivity can be far off.", "For comparison, the crystal was relaxed again and calculated wholly in PBEsol, with a U of 3.9 eV on Mn, without dispersion forces. Its volume there is 0.2% larger. Its gap on the k-mesh is then 0.75 eV. That gives a mean electronic permittivity of 6.73 and a static one of 10.8, with the lowest vibration at 30 cm⁻¹. That relaxation, and any run in PBEsol with phonons or Berry phases, count in this record's times, but not in its values.", "A separate calculation in HSE06, on the structure that is given, and free to go on to a finer k-mesh, gave a mean electronic permittivity of 5.66."]}, "run_times": {"this_property": ["r²SCAN+rVV10 finite-difference Γ-point phonons with their ground state (28 atoms, 36 k-points, spin-polarised): 31 min on 16 vCPUs (AMD EPYC).", "r²SCAN+rVV10 single point with Berry-phase polarisation, 85 runs (28 atoms, 90 k-points, spin-polarised): 64 s to 2.2 min each on 16 vCPUs, summing to 2.4 h.", "HSE06 single point (28 atoms, 18 k-points, spin-polarised): 2.1 min on 16 vCPUs (AMD EPYC).", "HSE06 DFPT permittivity and Born charges with their ground state (28 atoms, 18 k-points, spin-polarised): 1.9 h on 32 vCPUs (AMD EPYC).", "PBEsol+U single point, 3 runs (28 atoms, spin-polarised): from 17 s (18 k-points) to 47 s (60 k-points) on 16 vCPUs (AMD EPYC), summing to 99 s.", "PBEsol+U single point with band energies, 4 runs (28 atoms, 60 k-points, spin-polarised): from 61 s (bands at 29 k-points) to 2.3 min (bands at 131 k-points) on 16 vCPUs (AMD EPYC), summing to 6.7 min.", "PBEsol+U DFPT permittivity and Born charges with their ground state (28 atoms, 36 k-points, 90-point k-mesh for the density and further k-points of its own for the field's response, spin-polarised): 13 min on 32 vCPUs (AMD EPYC).", "PBEsol+U relaxation, 2 runs (28 atoms, spin-polarised): 47 s (60 k-points, 2 steps) and 1.7 min (36 k-points, 8 steps) on 16 vCPUs (AMD EPYC).", "PBEsol+U DFPT Γ-point phonons, permittivity and Born charges with their ground state (28 atoms, 36 k-points, 90-point k-mesh for the density and further k-points of its own for the field's response, spin-polarised): 11 min on 32 vCPUs (AMD EPYC).", "Together these used 122 vCPU-hours."]}}